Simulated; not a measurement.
{"material": "amorphous Sc₂Zr₂O₇ on monolayer WSe₂", "family": "amorphous insulators on monolayer channels", "design": {"channel": "WSe2", "host": "Sc", "guest": "Zr", "share": 0.5, "nitrogen": 0}, "what": "one periodic stack of amorphous Sc₂Zr₂O₇ and monolayer WSe₂, with two interfaces", "formula": "Sc22W12Zr22H8O81Se24", "method": "A stack is periodic, with one perfect trigonal prismatic sheet of 12 formula units between the two faces of a film of the insulator. The film was melted and quenched alone by the learned potential PET-MAD, with every mass set to 25 u, and four hydrogens on each face, which extra anions balance (two H₂O in an oxide). Restraints kept it within 21 Å, the anions apart, and each hydrogen on an anion near its face. That potential, with D3's dispersion, laid the sheet on the film and set the stack's height. Then r²SCAN+rVV10 relaxed its atoms for up to about eight steps at Γ, and r²SCAN at one other k-point lined up the sheet and the film's middle by the potentials at their atoms. The insulator's edges are medians over 6 cells of the glass alone, which PET-MAD quenched and r²SCAN relaxed. They are from PBE0 with 1/ε∞ of exact exchange, in one snapshot of PET-MAD's zero-point and 300 K vibrations. The sheet is cut from the 2H crystal, as r²SCAN+rVV10 relaxes that. Its edges are the free sheet's in HSE06, each moved as spin–orbit coupling moves r²SCAN's. The code is our DFT code, but for the crystal, the spin–orbit shifts and the glass's ε∞, which are VASP's.", "check_against_measurements": {"summary": "This method failed its check, against 20 barriers for holes by photoemission on MoS₂ and WS₂ of one or more layers. A change of insulator was 1.31 eV off (root mean square), where 0.5 was allowed and predicting no change gives 1.28. The values were 1.0 eV off, and the worst, one each of TiO₂ and ZnO, 2.5 eV. Three changes of channel on silica were 0.95 eV off, against 0.57. Six conduction edges by internal photoemission were from 0.4 eV too low to 1.4 eV too high. These figures are from before hydrogen was tethered to the anions in the melt. The channel's gap, which the barrier for electrons subtracts, is unchecked, as are the density, the permittivity and the bonds.", "properties": {}}, "caveats": ["The barriers rest on the dipoles of the film's faces, which the potential and the assumed amount of hydrogen set, and the standard errors leave that out. The potential feels no long-range field, and nothing keeps a film unpolarised. So a stack's barriers are for the film's middle, between faces whose own can differ by 2 eV. An insulator that is grown on a sheet may meet it quite differently, and its screening of the sheet's gap isn't included.", "A stack has a gap if r²SCAN gives it over 0.3 eV at its one k-point. The others are averaged in, and the mean is unsound if they are the majority.", "By our own rule, a cell is partly crystallised if its cations' strongest Bragg peak is over half a perfect crystal's. Glassy ones have 0.15 to 0.4 of it, and some lie between.", "The hybrid's gaps of these glasses can miss those of real films by about 2 eV either way. Silica's is 9.9 eV against a measured 8.9 (Afanas'ev and Stesmans, 2000).", "The quick quench leaves defects in some films, such as molecules of water, or silicon with under four anions."], "this_stack": {"electron_barrier_ev": 1.763, "hole_barrier_ev": 2.27, "r2scan_gap_at_one_k_point_ev": 2.256}, "mean_of_all_stacks": {"electron_barrier_ev": 1.65, "hole_barrier_ev": 2.384, "percent_with_a_gap": 100.0}, "partly_crystallised": false, "strongest_bragg_peak_of_the_cations": 0.379, "closest_pair_across_without_hydrogen": {"atoms": "Se–O", "angstrom": 2.88}, "hydrogens_on_no_anion": 0, "oxygens_with_two_or_more_hydrogens": 0, "quench_ps": 14.1, "structure_from_learned_potential": {"lattice_angstrom": [[11.424, 0.0, 0.0], [-5.712, 9.894, 0.0], [0.0, 0.0, 23.65]], "sites_fractional": [["W", 0.1989, 0.6522, 0.0563], ["Se", 0.8632, 0.3194, 0.9858], ["Se", 0.8652, 0.3181, 0.1266], ["W", 0.3657, 0.9861, 0.0571], ["Se", 0.0305, 0.6511, 0.9864], ["Se", 0.0324, 0.6518, 0.1266], ["W", 0.2002, 0.1525, 0.0554], ["Se", 0.8638, 0.8176, 0.9861], ["Se", 0.8649, 0.8208, 0.1267], ["W", 0.3655, 0.4874, 0.0562], ["Se", 0.0322, 0.1528, 0.9852], ["Se", 0.0328, 0.1529, 0.1231], ["W", 0.5319, 0.8201, 0.0565], ["Se", 0.1992, 0.487, 0.9854], ["Se", 0.1981, 0.485, 0.1261], ["W", 0.5333, 0.3195, 0.0578], ["Se", 0.1967, 0.9815, 0.9874], ["Se", 0.1973, 0.9862, 0.1269], ["W", 0.6978, 0.653, 0.0573], ["Se", 0.3701, 0.3218, 0.9871], ["Se", 0.364, 0.3194, 0.1268], ["W", 0.8631, 0.9849, 0.0553], ["Se", 0.5324, 0.6537, 0.9862], ["Se", 0.5307, 0.6532, 0.1272], ["W", 0.6973, 0.1523, 0.0565], ["Se", 0.3652, 0.8197, 0.9862], ["Se", 0.3648, 0.8188, 0.127], ["W", 0.8642, 0.4851, 0.0572], ["Se", 0.531, 0.1531, 0.9865], ["Se", 0.5317, 0.1521, 0.1278], ["W", 0.0298, 0.8177, 0.0571], ["Se", 0.6984, 0.4864, 0.9873], ["Se", 0.699, 0.487, 0.1282], ["W", 0.0315, 0.3208, 0.0552], ["Se", 0.697, 0.9862, 0.9855], ["Se", 0.6991, 0.9866, 0.1267], ["O", 0.151, 0.7823, 0.6966], ["O", 0.8193, 0.5728, 0.6725], ["O", 0.907, 0.4872, 0.7978], ["O", 0.9207, 0.8858, 0.3762], ["O", 0.3021, 0.968, 0.4022], ["O", 0.3744, 0.5185, 0.5228], ["O", 0.0635, 0.9096, 0.48], ["Sc", 0.2388, 0.0462, 0.5458], ["Sc", 0.9648, 0.3629, 0.7538], ["O", 0.3043, 0.2835, 0.7767], ["Zr", 0.3722, 0.5241, 0.6096], ["O", 0.2416, 0.3984, 0.3137], ["O", 0.8418, 0.2647, 0.6138], ["O", 0.8505, 0.6196, 0.4386], ["Zr", 0.3504, 0.9199, 0.7285], ["O", 0.01, 0.5167, 0.6947], ["Sc", 0.5317, 0.7973, 0.6805], ["Sc", 0.6561, 0.6825, 0.7835], ["O", 0.3918, 0.8518, 0.6487], ["O", 0.9752, 0.3219, 0.8455], ["O", 0.9697, 0.7163, 0.2451], ["Zr", 0.1751, 0.9674, 0.8165], ["O", 0.0735, 0.7713, 0.358], ["O", 0.0852, 0.8543, 0.5822], ["Zr", 0.1285, 0.982, 0.3977], ["O", 0.8143, 0.5229, 0.5509], ["O", 0.4174, 0.4529, 0.3969], ["O", 0.8812, 0.5205, 0.3232], ["O", 0.9513, 0.2214, 0.3513], ["Sc", 0.6557, 0.5619, 0.4115], ["Zr", 0.6491, 0.1569, 0.6508], ["Sc", 0.6184, 0.3702, 0.5394], ["O", 0.7554, 0.5843, 0.7794], ["Sc", 0.3481, 0.4763, 0.741], ["Sc", 0.2673, 0.7998, 0.3678], ["Sc", 0.7428, 0.1653, 0.3753], ["O", 0.4824, 0.1062, 0.7027], ["O", 0.7975, 0.0763, 0.4517], ["O", 0.6884, 0.5837, 0.3264], ["Zr", 0.3544, 0.3522, 0.4784], ["O", 0.0341, 0.7758, 0.8126], ["Zr", 0.0448, 0.2033, 0.5885], ["Sc", 0.8846, 0.7362, 0.317], ["O", 0.6094, 0.0424, 0.5813], ["O", 0.6447, 0.331, 0.6231], ["O", 0.1545, 0.4007, 0.7618], ["Zr", 0.6089, 0.68, 0.5265], ["Zr", 0.4017, 0.3536, 0.8496], ["O", 0.6645, 0.742, 0.4378], ["Zr", 0.8723, 0.4596, 0.6234], ["O", 0.0472, 0.054, 0.8052], ["O", 0.0474, 0.1069, 0.4349], ["Zr", 0.5971, 0.8758, 0.4133], ["O", 0.8516, 0.8683, 0.2693], ["O", 0.1871, 0.2106, 0.5382], ["O", 0.3631, 0.9706, 0.5185], ["Sc", 0.1054, 0.9328, 0.6581], ["Zr", 0.9687, 0.7061, 0.5227], ["O", 0.9398, 0.8333, 0.7138], ["O", 0.7443, 0.893, 0.7786], ["O", 0.5619, 0.0378, 0.4109], ["O", 0.537, 0.7367, 0.5997], ["O", 0.5617, 0.5247, 0.5914], ["O", 0.2381, 0.3408, 0.882], ["O", 0.7532, 0.2618, 0.7298], ["Zr", 0.4395, 0.8658, 0.5586], ["O", 0.4653, 0.3021, 0.2867], ["Sc", 0.8928, 0.9421, 0.4796], ["O", 0.6887, 0.0081, 0.6845], ["O", 0.0414, 0.4674, 0.2379], ["Zr", 0.955, 0.6658, 0.7414], ["O", 0.5504, 0.8343, 0.5002], ["Sc", 0.4645, 0.1191, 0.454], ["O", 0.4749, 0.5433, 0.8134], ["Sc", 0.2945, 0.535, 0.3787], ["O", 0.4987, 0.8762, 0.7559], ["O", 0.0816, 0.6311, 0.4753], ["Zr", 0.6819, 0.3687, 0.7874], ["O", 0.1866, 0.4232, 0.4453], ["Sc", 0.9129, 0.0253, 0.3242], ["O", 0.0456, 0.5881, 0.5839], ["O", 0.7202, 0.9795, 0.3478], ["Zr", 0.0609, 0.6285, 0.2755], ["O", 0.6475, 0.1645, 0.8248], ["O", 0.8907, 0.0515, 0.5483], ["O", 0.569, 0.4881, 0.4869], ["Sc", 0.1919, 0.6536, 0.6471], ["O", 0.6211, 0.3559, 0.3896], ["Zr", 0.6602, 0.3944, 0.3122], ["O", 0.1616, 0.4125, 0.602], ["Zr", 0.9313, 0.0013, 0.7371], ["O", 0.9637, 0.1497, 0.2497], ["O", 0.2974, 0.1308, 0.8714], ["O", 0.9814, 0.3071, 0.5198], ["O", 0.3137, 0.193, 0.4171], ["Sc", 0.1427, 0.513, 0.5259], ["Sc", 0.0554, 0.3345, 0.2836], ["Sc", 0.3641, 0.2097, 0.6995], ["O", 0.5518, 0.3577, 0.7305], ["O", 0.7047, 0.2325, 0.2983], ["O", 0.2266, 0.0239, 0.7346], ["Sc", 0.619, 0.5015, 0.6679], ["O", 0.4086, 0.7392, 0.3862], ["O", 0.6507, 0.232, 0.5002], ["O", 0.8804, 0.3464, 0.4186], ["O", 0.418, 0.2317, 0.5164], ["Zr", 0.6884, 0.0447, 0.7674], ["O", 0.2718, 0.7905, 0.28], ["O", 0.1469, 0.1029, 0.3273], ["O", 0.3727, 0.3881, 0.6688], ["O", 0.9019, 0.157, 0.7591], ["Zr", 0.3223, 0.2795, 0.3387], ["Sc", 0.1071, 0.2572, 0.822], ["Sc", 0.7698, 0.1579, 0.5278], ["O", 0.5811, 0.3552, 0.8554], ["O", 0.031, 0.0838, 0.6611], ["O", 0.2776, 0.0925, 0.6271], ["O", 0.2899, 0.6697, 0.5698], ["Zr", 0.9602, 0.5433, 0.4054], ["O", 0.321, 0.9247, 0.8107], ["O", 0.5782, 0.6452, 0.7077], ["O", 0.1398, 0.5785, 0.3557], ["Zr", 0.0013, 0.2504, 0.4382], ["O", 0.8114, 0.7657, 0.53], ["O", 0.3338, 0.6087, 0.6828], ["H", 0.9784, 0.1209, 0.2134], ["H", 0.6937, 0.1789, 0.2653], ["H", 0.3002, 0.8688, 0.2565], ["H", 0.8629, 0.863, 0.2292], ["H", 0.2821, 0.118, 0.9116], ["H", 0.5804, 0.1326, 0.8543], ["H", 0.9425, 0.5133, 0.8356], ["H", 0.8913, 0.2716, 0.8656]]}, "structure_after_r2scan": {"lattice_angstrom": [[11.424, 0.0, 0.0], [-5.712, 9.894, 0.0], [0.0, 0.0, 23.65]], "sites_fractional": [["W", 0.2245, 0.6332, 0.0544], ["Se", 0.8906, 0.3005, 0.9832], ["Se", 0.8907, 0.2985, 0.1243], ["W", 0.3904, 0.9657, 0.0537], ["Se", 0.0576, 0.6324, 0.9835], ["Se", 0.0581, 0.6341, 0.1247], ["W", 0.2253, 0.1325, 0.0523], ["Se", 0.8906, 0.7986, 0.9826], ["Se", 0.8905, 0.8004, 0.124], ["W", 0.39, 0.4673, 0.0535], ["Se", 0.0576, 0.1332, 0.982], ["Se", 0.059, 0.1324, 0.1219], ["W", 0.5578, 0.8001, 0.0534], ["Se", 0.2237, 0.4687, 0.9829], ["Se", 0.2237, 0.4656, 0.1248], ["W", 0.5592, 0.3012, 0.0538], ["Se", 0.2228, 0.9632, 0.983], ["Se", 0.2241, 0.9667, 0.1243], ["W", 0.7243, 0.6328, 0.0538], ["Se", 0.3934, 0.3023, 0.9835], ["Se", 0.3904, 0.2997, 0.1237], ["W", 0.8901, 0.9657, 0.0526], ["Se", 0.5579, 0.6332, 0.9828], ["Se", 0.5573, 0.6333, 0.1242], ["W", 0.7243, 0.1327, 0.0533], ["Se", 0.3903, 0.7991, 0.9831], ["Se", 0.392, 0.8004, 0.1247], ["W", 0.8911, 0.4664, 0.0545], ["Se", 0.557, 0.1333, 0.983], ["Se", 0.558, 0.1333, 0.1241], ["W", 0.057, 0.7993, 0.054], ["Se", 0.7259, 0.4671, 0.9832], ["Se", 0.7245, 0.4669, 0.1252], ["W", 0.0581, 0.3008, 0.053], ["Se", 0.7236, 0.9664, 0.9822], ["Se", 0.7248, 0.9666, 0.124], ["O", 0.1405, 0.7859, 0.6974], ["O", 0.8089, 0.5796, 0.6732], ["O", 0.8973, 0.491, 0.7992], ["O", 0.9128, 0.8893, 0.3733], ["O", 0.292, 0.9747, 0.4048], ["O", 0.3654, 0.526, 0.5242], ["O", 0.0519, 0.9133, 0.4804], ["Sc", 0.2299, 0.0525, 0.5467], ["Sc", 0.9557, 0.3678, 0.7548], ["O", 0.2899, 0.2859, 0.7762], ["Zr", 0.3635, 0.5298, 0.6109], ["O", 0.2325, 0.4033, 0.315], ["O", 0.8325, 0.2712, 0.615], ["O", 0.8441, 0.627, 0.4399], ["Zr", 0.3397, 0.9246, 0.7297], ["O", 0.9984, 0.5213, 0.6958], ["Sc", 0.5245, 0.8026, 0.6829], ["Sc", 0.6448, 0.6845, 0.7872], ["O", 0.3833, 0.857, 0.6508], ["O", 0.9757, 0.3367, 0.8462], ["O", 0.9736, 0.7251, 0.2436], ["Zr", 0.1599, 0.9674, 0.8174], ["O", 0.0669, 0.7768, 0.359], ["O", 0.0776, 0.8599, 0.5827], ["Zr", 0.1175, 0.9874, 0.398], ["O", 0.8043, 0.5276, 0.5518], ["O", 0.4122, 0.4623, 0.3973], ["O", 0.877, 0.5302, 0.3226], ["O", 0.9431, 0.2233, 0.3514], ["Sc", 0.6517, 0.5748, 0.4127], ["Zr", 0.6408, 0.1623, 0.6528], ["Sc", 0.608, 0.3763, 0.5408], ["O", 0.7436, 0.5863, 0.7802], ["Sc", 0.3389, 0.4814, 0.7422], ["Sc", 0.2605, 0.808, 0.3696], ["Sc", 0.7363, 0.1714, 0.3753], ["O", 0.4735, 0.1112, 0.7042], ["O", 0.7874, 0.0838, 0.4527], ["O", 0.6849, 0.5932, 0.3279], ["Zr", 0.3466, 0.361, 0.4781], ["O", 0.02, 0.776, 0.8138], ["Zr", 0.0359, 0.2087, 0.5889], ["Sc", 0.882, 0.7422, 0.3145], ["O", 0.6016, 0.0479, 0.5833], ["O", 0.6345, 0.3365, 0.625], ["O", 0.1452, 0.4063, 0.7615], ["Zr", 0.6006, 0.6871, 0.5288], ["Zr", 0.3903, 0.3498, 0.8493], ["O", 0.6665, 0.7578, 0.4408], ["Zr", 0.8616, 0.4657, 0.6242], ["O", 0.0375, 0.0565, 0.8044], ["O", 0.0327, 0.1069, 0.4348], ["Zr", 0.5895, 0.8842, 0.4153], ["O", 0.8462, 0.8731, 0.2663], ["O", 0.1774, 0.2165, 0.5385], ["O", 0.3571, 0.9786, 0.5206], ["Sc", 0.0957, 0.9376, 0.6589], ["Zr", 0.9598, 0.7107, 0.5235], ["O", 0.931, 0.8386, 0.7148], ["O", 0.7327, 0.8955, 0.78], ["O", 0.5539, 0.0456, 0.411], ["O", 0.5286, 0.7437, 0.6018], ["O", 0.5539, 0.5327, 0.5932], ["O", 0.2246, 0.3249, 0.8831], ["O", 0.7421, 0.2648, 0.7318], ["Zr", 0.4312, 0.8716, 0.5611], ["O", 0.4604, 0.3105, 0.2883], ["Sc", 0.8805, 0.9443, 0.4805], ["O", 0.6831, 0.0142, 0.6869], ["O", 0.0414, 0.4739, 0.2381], ["Zr", 0.944, 0.6691, 0.7421], ["O", 0.5407, 0.84, 0.502], ["Sc", 0.4555, 0.1242, 0.4554], ["O", 0.4632, 0.5428, 0.8153], ["Sc", 0.2871, 0.5414, 0.3793], ["O", 0.4909, 0.8841, 0.7578], ["O", 0.0738, 0.634, 0.4758], ["Zr", 0.6736, 0.3719, 0.7899], ["O", 0.1805, 0.4235, 0.4458], ["Sc", 0.9032, 0.0283, 0.3224], ["O", 0.0361, 0.5923, 0.5849], ["O", 0.7128, 0.9849, 0.349], ["Zr", 0.0599, 0.6344, 0.2757], ["O", 0.6563, 0.1759, 0.8299], ["O", 0.881, 0.0563, 0.5489], ["O", 0.5614, 0.497, 0.4879], ["Sc", 0.1816, 0.6569, 0.6486], ["O", 0.6154, 0.3661, 0.3918], ["Zr", 0.6539, 0.4029, 0.3142], ["O", 0.1528, 0.4178, 0.6033], ["Zr", 0.9175, 0.004, 0.7363], ["O", 0.9603, 0.1551, 0.2477], ["O", 0.2998, 0.129, 0.8705], ["O", 0.9729, 0.3127, 0.5203], ["O", 0.3013, 0.2006, 0.418], ["Sc", 0.1344, 0.518, 0.5269], ["Sc", 0.0473, 0.337, 0.2839], ["Sc", 0.354, 0.2139, 0.701], ["O", 0.541, 0.3607, 0.7338], ["O", 0.7008, 0.2428, 0.2991], ["O", 0.2176, 0.0272, 0.7353], ["Sc", 0.6079, 0.5054, 0.6705], ["O", 0.401, 0.746, 0.3886], ["O", 0.6415, 0.2376, 0.5019], ["O", 0.875, 0.3528, 0.4174], ["O", 0.4092, 0.2389, 0.5165], ["Zr", 0.6789, 0.0482, 0.7705], ["O", 0.2683, 0.7999, 0.2819], ["O", 0.1399, 0.1088, 0.3274], ["O", 0.3667, 0.3943, 0.6699], ["O", 0.8945, 0.1623, 0.7624], ["Zr", 0.3146, 0.2858, 0.3393], ["Sc", 0.0962, 0.2582, 0.8205], ["Sc", 0.7611, 0.1646, 0.5293], ["O", 0.5689, 0.3498, 0.8575], ["O", 0.0203, 0.0879, 0.6615], ["O", 0.2675, 0.0984, 0.6281], ["O", 0.2808, 0.6749, 0.5717], ["Zr", 0.953, 0.5506, 0.4054], ["O", 0.3058, 0.924, 0.8115], ["O", 0.5682, 0.6498, 0.7107], ["O", 0.1329, 0.5853, 0.3569], ["Zr", 0.9924, 0.2546, 0.4386], ["O", 0.8029, 0.7703, 0.5331], ["O", 0.3258, 0.6148, 0.6842], ["H", 0.9825, 0.1245, 0.2136], ["H", 0.6773, 0.1861, 0.2661], ["H", 0.2937, 0.8771, 0.258], ["H", 0.8622, 0.8702, 0.2266], ["H", 0.3733, 0.113, 0.8793], ["H", 0.6085, 0.1544, 0.8654], ["H", 0.9367, 0.5118, 0.8366], ["H", 0.8901, 0.2834, 0.8649]]}, "definitions": "The barrier for holes is the channel's valence edge less the insulator's, and that for electrons is the insulator's conduction edge less the channel's. By our own rule, the glass's valence edge passes over one filled level for every 20 anions, which in oxides usually puts it 0.2 to 0.7 eV under the highest, and with nitrogen can put it further. Its conduction edge passes over up to as many empty levels that are spread over fewer than ten atoms.", "run_times": ["r²SCAN and HSE06 on the channel in our DFT code, 2 runs (3 to 12 atoms): 24 to 45 s each on 16 vCPUs (AMD EPYC, Intel Xeon).", "melt, quench and vibrations of the glass with PET-MAD, 6 runs (99 atoms): 992 to 1,340 s each on 4 vCPUs (Intel Xeon).", "r²SCAN relaxation of the glass in our DFT code, 6 runs (99 atoms): 78 to 622 s each on 16 vCPUs (AMD EPYC, Intel Xeon).", "levels of the glass in our DFT code, once with HSE06 and twice with dielectric-dependent PBE0, 6 runs (99 atoms): 232 to 508 s each on 16 vCPUs (AMD EPYC, Intel Xeon).", "melt and quench of the film with PET-MAD, 16 runs (133 atoms): 1,274 to 2,651 s each on 4 vCPUs (AMD EPYC, Intel Xeon).", "relaxation of the sheet on the film with PET-MAD and D3, 16 runs (169 atoms): 392 to 756 s each on 4 vCPUs (AMD EPYC, Intel Xeon).", "r²SCAN+rVV10 relaxation of the stack in our DFT code, 16 runs (169 atoms): 79 to 287 s each on 16 vCPUs (AMD EPYC, Intel Xeon)."]}